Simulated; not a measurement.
{"material": "amorphous Al₆₆La₂₂Y₁₂ oxide", "nominal_atomic_percent": {"Al": 26.4, "La": 8.8, "O": 60.0, "Y": 4.8}, "how_its_cells_were_made": "The learned potential PET-MAD-S 1.6 cooled 6 melts of about 100 atoms (starting temperature 3400 to 4000 K) at 75 to 89 K/ps, with its pressure corrected to DFT's, to 45% of their starting temperature, and then to 300 K in a few ps. VASP, in r²SCAN+rVV10 without spin, then relaxed each glass's atoms and volume at 0 K. Springs kept the hot anions from pairing. So fast a quench leaves more disorder than a real glass has, and the composition may really crystallise or unmix.", "cell": "Number 4 of 6. One cell's values scatter about the glass's.", "atoms_in_the_cell": {"Al": 27, "La": 9, "O": 60, "Y": 4}, "structure": {"method": "A learned potential's quench, last relaxed in r²SCAN+rVV10 by our DFT code.", "cubic_cell_side_angstrom": 10.911, "positions_angstrom": {"Al": [[1.21, 0.69, 5.41], [7.29, 9.11, 6.36], [9.53, 1.49, 10.4], [0.58, 2.37, 8.15], [3.94, 2.27, 5.98], [0.49, 6.94, 7.82], [3.3, 1.85, 9.02], [3.38, 1.53, 3.06], [7.77, 9.64, 3.16], [3.47, 7.14, 9.22], [10.74, 4.9, 6.21], [9.61, 5.14, 3.72], [6.19, 1.22, 3.86], [9.0, 0.37, 5.54], [1.19, 4.36, 1.87], [8.63, 6.95, 8.1], [4.46, 9.28, 7.74], [9.63, 4.4, 0.93], [2.75, 4.56, 7.58], [7.23, 7.17, 4.13], [7.72, 4.21, 9.36], [9.61, 9.15, 10.12], [2.24, 8.78, 5.57], [1.26, 1.62, 0.39], [8.75, 3.22, 6.61], [6.91, 9.7, 0.38], [1.57, 6.55, 3.76]], "La": [[6.55, 2.1, 0.64], [3.99, 4.43, 0.28], [5.79, 5.74, 7.11], [7.28, 6.4, 0.56], [6.55, 1.21, 8.14], [1.29, 9.86, 8.6], [9.36, 1.74, 2.86], [3.93, 10.48, 0.44], [4.42, 7.57, 2.45]], "O": [[6.96, 2.56, 2.95], [4.16, 1.45, 7.54], [8.96, 9.71, 6.26], [1.67, 7.35, 9.1], [9.89, 6.13, 7.17], [3.76, 5.35, 8.75], [3.5, 6.76, 0.05], [7.22, 7.93, 2.51], [9.48, 10.8, 9.61], [1.89, 3.21, 0.79], [2.19, 3.09, 8.39], [7.42, 3.87, 7.57], [8.09, 8.56, 10.71], [9.22, 4.11, 5.16], [2.31, 5.61, 2.46], [0.86, 8.2, 6.57], [5.4, 5.52, 1.91], [3.54, 9.3, 9.3], [10.44, 3.4, 7.21], [1.34, 5.44, 7.12], [7.48, 10.69, 1.74], [2.24, 0.8, 1.9], [4.48, 2.17, 10.24], [0.19, 9.02, 0.15], [8.34, 1.54, 6.62], [6.24, 0.06, 10.26], [4.57, 7.55, 7.84], [9.01, 2.68, 0.84], [2.23, 0.76, 9.96], [0.32, 5.65, 4.64], [2.68, 1.6, 4.81], [1.32, 10.0, 4.64], [0.24, 5.36, 0.77], [4.85, 0.51, 2.94], [5.47, 8.76, 0.76], [6.05, 9.94, 7.28], [0.52, 7.72, 2.97], [10.69, 3.81, 2.77], [5.99, 6.07, 4.67], [5.47, 2.19, 5.14], [10.48, 1.09, 4.88], [0.1, 2.19, 9.81], [8.61, 5.16, 2.21], [8.86, 6.67, 4.38], [7.35, 6.07, 8.94], [1.02, 0.91, 7.18], [10.7, 0.81, 1.07], [7.51, 7.49, 6.88], [8.97, 4.94, 10.34], [3.8, 4.02, 6.26], [7.67, 0.35, 4.3], [2.83, 7.48, 4.56], [6.91, 8.86, 4.67], [6.31, 4.21, 10.51], [4.03, 3.09, 2.58], [9.55, 9.74, 3.36], [8.05, 2.3, 9.56], [2.63, 8.88, 1.61], [3.14, 9.71, 6.69], [9.96, 7.99, 8.77]], "Y": [[0.71, 9.91, 2.26], [1.36, 7.22, 0.59], [5.57, 4.16, 3.63], [10.19, 8.27, 4.87]]}}, "density": {"method": "The volume that VASP's r²SCAN+rVV10 gave after the learned potential's quench.", "known_error": "It was 4% from the measured density (root mean square) in 45 oxide glasses and dense films.", "g_per_cm3": 4.21}, "thermal_conductivity": {"method": "Calculated by the harmonic theory of Allen and Feldman, in r²SCAN+rVV10 without spin, by our plane-wave PAW DFT code. That relaxed the cell's atoms again at its volume, to 0.003 eV/Å, and found its force constants by perturbation theory, at 500 eV and Γ. They were interpolated to 4×4×4 wavevectors, with the long-ranged forces of the Born charges. A mode's diffusivity sums its couplings to the others by the heat flux, and we gave that sum's delta function a Gaussian's standard deviation of 1.3 meV, which is four spacings of the lower half of the modes. The modes have Bose–Einstein statistics, and the structure is frozen at every temperature. Anharmonicity, the long free paths of sound waves, any electrons' heat and a film's interfaces are left out.", "known_error": "It usually reads low, and it failed its check on films. For about 55 bulk oxide glasses at room temperature, it gave a median 0.8 of the measured value, and 0.65 to 1.1 for eight in ten. About a quarter of those were measured as diffusivities, which we multiplied by our own heat capacities. For 19 oxide and nitride films the median was 0.8 too, but that range was 0.5 to 1.6, and it predicted the changes between one laboratory's films no better than assuming none. In–Zn and In–Ga–Zn oxides read 0.45 to 0.75, and no oxide of Hf or Zr could be checked. Other temperatures are nearly unchecked, and the cold values can be much lower still, as Si₃N₄'s was at 100 K.", "at_300_k_w_per_m_k": 0.872, "along_x_y_and_z_at_300_k_w_per_m_k": [0.824, 0.92, 0.871], "by_temperature_w_per_m_k": {"100 K": 0.381, "150 K": 0.562, "200 K": 0.698, "250 K": 0.799, "300 K": 0.872, "400 K": 0.966, "500 K": 1.02, "600 K": 1.05}}, "dielectric_response": {"method": "Perturbation theory in r²SCAN+rVV10 by our DFT code, on a shifted 2×2×2 mesh, with the ions' part from the harmonic modes at Γ. One soft mode can dominate that part in a cell.", "known_error": "These weren't themselves checked against measurements. In 356 oxide cells both constants were a median 2% above those of a method in VASP, whose static constant erred by about 25% against measured oxides. That one was 1.6 to 1.8 times too high for five of nine films with much La or Zr, and only 0.4 to 0.6 of the four highest measured constants, those of Nb₂O₅, SrTa₂O₆, LaLuO₃ and a bismuth borate.", "electronic_dielectric_constant": 3.23, "static_dielectric_constant": 11.5, "mean_born_charges_e": {"Al": 2.7, "La": 3.91, "O": -2.04, "Y": 3.58}}, "run_times": ["r²SCAN+rVV10 relaxation, perturbation theory with a field and Allen–Feldman sums in our DFT code (100 atoms): 437 s on 16 vCPUs (AMD EPYC)."]}